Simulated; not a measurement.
{"formula": "Mg2TaMoO6", "space_group": "P2_1/m", "property": "Bader charges", "method": {"name": "r²SCAN+U (U = 2.7 eV on Mo), with Bader's analysis of the density", "program": "our DFT code", "known_error": "In our tests on over 100 crystals, our DFT code's and VASP's mean charges of an element differed by 0.01 e in the median, and by about 0.3 e at most, in perchlorates, where our DFT code's match a calculation with all the electrons."}, "notes": ["Sites are numbered by element in the order of the structure's list, and are given only where an element's atoms differ by 0.05 e or more.", "A Bader charge is not an oxidation state: in a salt it's usually smaller, and in an alloy it also counts how the atoms share the space.", "Our own script averages the atoms' charges, and gives any maximum of the density on a bond between two like atoms of a non-metal or metalloid to those atoms.", "The values leave out spin–orbit coupling.", "The remaining notes are on the crystal's structure and ground state.", "In r²SCAN+U, our DFT code puts Mo₂O₃, of which our lists have no measured sample, 0.2 eV per Mo below a mixture of Mo and MoO₂, with the metal at its fitted energy. VASP, whose U acts on other orbitals, puts it 0.1 eV above. So the energy of a reaction in which trivalent Mo changes its valence is unsure by a few tenths of an eV per Mo, which can bear on the energy above the hull.", "The gap in r²SCAN+U may be too narrow, but a U on Mo or W can also open a gap in a crystal that is really a metal.", "r²SCAN+U can choose the wrong magnetic order, or give one to a crystal that really has none."], "values": {"mean_charges_e": {"Mg": 1.77, "Ta": 3.0, "Mo": 1.98, "O": -1.42}, "charges_of_unlike_sites_e": {"O1": -1.45, "O2": -1.47, "O3": -1.39, "O4": -1.4}, "mean_basin_volumes_Å3": {"Mg": 5.0, "Ta": 8.9, "Mo": 12.2, "O": 13.0}}, "structure": {"cell": {"a": 5.289, "b": 7.646, "c": 5.395, "beta": 91.21}, "sites": [["Mg", "2e", 0.0102, 0.25, 0.4658], ["Mg", "2e", 0.497, 0.25, 0.9533], ["Ta", "2a", 0, 0, 0], ["Mo", "2d", 0.5, 0, 0.5], ["O", "2e", 0.1278, 0.25, 0.0746], ["O", "2e", 0.3666, 0.25, 0.5942], ["O", "4f", 0.1559, 0.5681, 0.3162], ["O", "4f", 0.3143, 0.5671, 0.8354]], "relaxed_in": "r²SCAN+U (U = 2.7 eV on Mo)", "starting_structure": "a calculated one from the Alexandria database"}, "ground_state": {"method": "r²SCAN+U", "program": "our DFT code", "energy_above_hull_meV_per_atom": 86, "magnetic_order": "antiferromagnetic"}, "run_times": {"this_property": ["Our DFT code, r²SCAN+U single point with Bader charges (40 atoms, 96 k-points, spin-polarised): 47 s on 16 vCPUs (AMD EPYC)."]}}